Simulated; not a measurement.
{"formula": "BiTa3O9", "space_group": "P2_1/m", "property": "electric field gradients and quadrupole couplings", "method": {"name": "r²SCAN", "program": "dft", "known_error": "In our tests on 74 crystals, 83 quadrupole couplings of various elements lay typically 10% from the measured ones, and within 25% four times in five, though small ones can be far off."}, "notes": ["The gradients are for atoms at rest. Vzz is the tensor's principal value of largest size. A coupling is the size of eQVzz/h, for the isotope's tabulated quadrupole moment Q (Stone, IAEA, INDC(NDS)-0833, 2021, and for Bi arXiv:2503.19488). A site's number counts its element's sites in the structure's order. The gradients are calculated with harder PAW data than usual, which can change the gradients at elements other than Bi by about a tenth.", "Spin–orbit coupling is left out, which can move the gradients at and beside Bi and Ta. In our tests it moved some heavy elements' by next to nothing, and Bi's in Bi₂Se₃ by over half.", "The remaining notes are on the crystal's structure and ground state.", "With spin–orbit coupling a gap in r²SCAN is usually too narrow, so it needn't be nearer the real one than the gap without."], "caution": "Some of these results are doubtful; see the notes after them.", "values": {"sites": {"Bi": {"Vzz_1e21_V_per_m2": 15.0, "asymmetry": 0.24, "Vzz_axis": "at 73° to its shortest bond (to O)", "isotope": "209Bi", "quadrupole_coupling_size_MHz": 153, "highest_NQR_line_MHz": 25.4}, "Ta1": {"Vzz_1e21_V_per_m2": -23.3, "asymmetry": 0.48, "isotope": "181Ta", "quadrupole_coupling_size_MHz": 1783, "highest_NQR_line_MHz": 373}, "Ta2": {"Vzz_1e21_V_per_m2": -11.1, "asymmetry": 0.78, "isotope": "181Ta", "quadrupole_coupling_size_MHz": 848, "highest_NQR_line_MHz": 170}, "O1": {"Vzz_1e21_V_per_m2": 0.64, "asymmetry": 0.52, "isotope": "17O", "quadrupole_coupling_size_MHz": 0.398, "highest_NQR_line_MHz": 0.114}, "O2": {"Vzz_1e21_V_per_m2": -2.91, "asymmetry": 0.29, "isotope": "17O", "quadrupole_coupling_size_MHz": 1.8, "highest_NQR_line_MHz": 0.532}, "O3": {"Vzz_1e21_V_per_m2": -3.83, "asymmetry": 0.19, "isotope": "17O", "quadrupole_coupling_size_MHz": 2.37, "highest_NQR_line_MHz": 0.707}, "O4": {"Vzz_1e21_V_per_m2": -3.14, "asymmetry": 0.79, "isotope": "17O", "quadrupole_coupling_size_MHz": 1.94, "highest_NQR_line_MHz": 0.532}, "O5": {"Vzz_1e21_V_per_m2": -1.8, "asymmetry": 0.85, "isotope": "17O", "quadrupole_coupling_size_MHz": 1.12, "highest_NQR_line_MHz": 0.302}, "O6": {"Vzz_1e21_V_per_m2": -1.34, "asymmetry": 0.68, "isotope": "17O", "quadrupole_coupling_size_MHz": 0.83, "highest_NQR_line_MHz": 0.232}}}, "structure": {"cell": {"a": 5.393, "b": 7.545, "c": 8.251, "beta": 92.55}, "sites": [["Bi", "2e", 0.0413, 0.25, 0.4382], ["Ta", "2a", 0, 0, 0], ["Ta", "4f", 0.4729, 0.0062, 0.6995], ["O", "2e", 0.0871, 0.25, 0.984], ["O", "2e", 0.3517, 0.25, 0.66], ["O", "2e", 0.4349, 0.25, 0.3122], ["O", "4f", 0.1574, 0.5562, 0.7891], ["O", "4f", 0.2663, 0.5369, 0.4681], ["O", "4f", 0.3176, 0.55, 0.1228]], "relaxed_in": "r²SCAN", "starting_structure": "a calculated one from the Alexandria database"}, "ground_state": {"method": "r²SCAN", "program": "dft", "energy_above_hull_meV_per_atom": 11, "magnetic_order": "none"}, "notes_on_the_results": {"notes": ["By Löwdin's projections, Bi's p orbital along the axis of Vzz holds 0.45 electrons, and the two across it 0.50 each on average. These counts move charge from anions to cations, so they compare only between sites with like neighbours, and to about 0.03 electron. In our tests an imbalance of under 0.2 electron followed the gradient poorly.", "Where the asymmetry is near 1, Vzz's sign and axis say little.", "The remaining notes are on the crystal's structure and ground state.", "Without spin–orbit coupling, a wide gap in r²SCAN of an oxide of Bi is typically within about 10% of the measured edge of absorption."]}, "run_times": {"this_property": ["r²SCAN single point with electric field gradients (26 atoms, 112 k-points, 800 eV cutoff): 30 s on 16 vCPUs (AMD EPYC).", "r²SCAN single point (26 atoms, 112 k-points): 14 s on 16 vCPUs (AMD EPYC).", "Together these used 12 vCPU-minutes."]}}